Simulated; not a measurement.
{"formula": "InCr2V2Te8", "space_group": "Imm2", "property": "plasma frequency and Fermi velocity", "method": {"name": "r²SCAN+rVV10", "program": "The DFT code and BoltzTraP2 26.3.1", "known_error": "In our tests on 28 metals, its plasma frequencies missed the measured ones by 13% in the median and were mostly too high, most of all in the magnets Fe and FeSn, at 1.7 and 2.6 times the measured."}, "notes": ["BoltzTraP2 interpolated the bands from 244 irreducible k-points. The sums over the Fermi surface are at 300 K, without spin–orbit coupling. The plasma frequency is Drude's, unscreened. All electrons are taken to have one mean free path λ, which isn't calculated. Correlations that make electrons heavier are left out.", "These are the figures of the magnetic order that is given, and can change much with that order.", "The remaining notes are on the crystal's structure and ground state.", "r²SCAN+rVV10 can give a metal moments that are too large, or that the real one lacks, and can choose the wrong order."], "caution": "Some of these results are doubtful; see the notes after them.", "structure": {"cell": {"a": 7.939, "b": 8.054, "c": 11.289}, "sites": [["In", "2a", 0, 0, 0], ["Cr", "4d", 0, 0.2338, 0.3741], ["V", "4c", 0.2156, 0, 0.6028], ["Te", "4c", 0.2438, 0, 0.3655], ["Te", "4c", 0.2752, 0, 0.8529], ["Te", "4d", 0, 0.254, 0.6165], ["Te", "4d", 0, 0.2867, 0.1314]], "relaxed_in": "r²SCAN+rVV10", "starting_structure": "a calculated one, made by putting other elements into a structure from the Materials Project or the Crystallography Open Database and relaxing it with the learned potential PET-OMat"}, "values": {"plasma_frequency_eV": 0.44, "rms_fermi_velocity_1e5_m_per_s": 1.25, "resistivity_times_mean_free_path_1e-16_ohm_m2": 357, "lowest_plasma_frequency_eV": 0.38, "highest_plasma_frequency_eV": 0.52, "resistivity_times_mean_free_path_along_best_axis_1e-16_ohm_m2": 242, "resistivity_times_mean_free_path_along_worst_axis_1e-16_ohm_m2": 479, "spin_polarisation_of_current_percent": 10}, "ground_state": {"method": "r²SCAN+rVV10", "program": "dft", "energy_above_hull_meV_per_atom": 39, "magnetic_order": "ferromagnetic"}, "notes_on_the_results": {"notes": ["The plasma frequency is 0.52 eV along a, 0.40 along b and 0.38 along c, with a root mean square of 0.44.", "The resistivity times λ is 242 × 10⁻¹⁶ Ω m² along a, 459 along b and 479 along c, with a harmonic mean of 357.", "The mean plasma frequency is 0.33 eV for the majority spin and 0.29 eV for the minority spin, which add in squares. In these sums the two spins have 0.10 and 0.03 states per eV and atom, with root-mean-square velocities of 1.04 and 1.80 × 10⁵ m/s. With one relaxation time, the current's spin polarisation is 10%, in favour of the majority spin.", "In this method it has few carriers, whose number rests on a slight overlap of the bands, so these figures are only rough.", "The remaining notes are on the crystal's structure and ground state.", "The ground state's bands, in r²SCAN+rVV10, touch or overlap only slightly, and that functional can close a real gap.", "Spin–orbit coupling takes the ground state's density of states at the Fermi level from 0.18 to 0.23 per eV per atom."]}, "run_times": {"this_property": ["r²SCAN+rVV10 single point with band energies, 5 runs (13 atoms, 288 k-points, spin-polarised): from 54 s (bands at 38 k-points) to 2.8 min (bands at 320 k-points) on 16 vCPUs (AMD EPYC), summing to 9.6 min.", "BoltzTraP2, band interpolation and Boltzmann transport, 3 runs (13 atoms, 10 bands): from 4 s (38 irreducible k-points) to 4 s (244 irreducible k-points) on 4 vCPUs (AMD EPYC), summing to 12 s.", "Together these used 2.6 vCPU-hours."]}}